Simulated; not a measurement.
{"formula": "BaLa4Al5", "space_group": "P4/mmm", "property": "relaxed structure and formation energy", "method": {"name": "r²SCAN", "program": "dft", "known_error": "On alloys and other crystals with few anions or none in our tests, it missed measured formation enthalpies by 0.05 eV per atom and volumes by 1.5% on average. Its competing phases and elements may have used any of our builds. Put on one zero, their energies agreed within 0.13 meV per atom in nine of ten, but about one magnetic run in fifty ended in another state."}, "notes": ["The hull is built from a list of measured and predicted phases of these elements, in the same method. Most of those were relaxed by a learned potential and then loosely by DFT, which in a few left the potential's cell as it was.", "The states at the Fermi level are averaged over about 0.1 eV.", "A label such as La1 counts that element's sites, in the structure's order.", "The formation energy is relative to bcc Ba, double hcp La and fcc Al.", "Our list of phases has no other structure of this formula, so none was compared."], "values": {"formation_energy_eV_per_atom": -0.308, "energy_above_hull_meV_per_atom": 133, "cohesive_energy_eV_per_atom": 3.88, "band_gap_eV": 0.0, "states_at_fermi_level_per_eV_per_atom": 0.42, "unenhanced_sommerfeld_coefficient_mJ_per_K2_per_mol_of_atoms": 0.99, "density_g_per_cm3": 4.71, "volume_Å3_per_atom": 29.18, "magnetic_order": "none", "dimensions_of_bonding": 3, "is_polar": false, "nearest_neighbours_Å": {"La–Al": 3.25, "Ba–Al": 3.6}, "neighbours": {"Ba": "8 Al at 3.60 Å and 4 Ba at 3.87 Å", "La1": "8 Al (4 at 3.25 and 4 at 3.33 Å) and 5 La (1 at 3.76 and 4 at 3.87 Å)", "La2": "8 Al at 3.32 Å and 6 La (1 at 3.75, 1 at 3.76 and 4 at 3.87 Å)", "Al1": "8 La at 3.32 Å", "Al2": "4 La at 3.25 Å and 4 Ba at 3.60 Å", "Al3": "8 La (4 at 3.32 and 4 at 3.33 Å)"}, "shortest_distances_of_other_pairs_Å": {"Al–Al": 3.63}, "lowest_mixture_of_other_formulas": [{"formula": "LaAl", "space_group": "Cmcm", "share_of_atoms": 0.6, "formation_energy_eV_per_atom": -0.466, "structure_is_from": "the Materials Project"}, {"formula": "LaAl2", "space_group": "Fd-3m", "share_of_atoms": 0.3, "formation_energy_eV_per_atom": -0.541, "structure_is_from": "the Materials Project"}, {"formula": "Ba", "share_of_atoms": 0.1}], "energy_above_that_mixture_meV_per_atom": 133}, "structure": {"cell": {"a": 3.874, "c": 19.441}, "sites": [["Ba", "1a", 0, 0, 0], ["La", "2g", 0, 0, 0.2099], ["La", "2g", 0, 0, 0.4036], ["Al", "1d", 0.5, 0.5, 0.5], ["Al", "2h", 0.5, 0.5, 0.1203], ["Al", "2h", 0.5, 0.5, 0.3071]], "relaxed_in": "r²SCAN", "before_relaxation": {"source": "a guess, made by putting other elements into a known structure and scaling its cell", "space_group": "P4/mmm", "cell": {"a": 3.814, "c": 19.237}, "sites": [["Ba", "1a", 0, 0, 0], ["La", "2g", 0, 0, 0.2101], ["La", "2g", 0, 0, 0.4039], ["Al", "1d", 0.5, 0.5, 0.5], ["Al", "2h", 0.5, 0.5, 0.118], ["Al", "2h", 0.5, 0.5, 0.3082]]}}, "notes_on_the_results": {"notes": ["DFT reaches this structure both by itself and after a learned potential has taken the relaxation's first steps. No distortion of lower symmetry was looked for, except any that an order of spins or orbitals brings, so the crystal may be unstable against one.", "No lower state came from starting with parallel spins."]}, "run_times": {"relaxation_and_ground_state": ["The learned potential PET-MAD, first guess at the structure, which DFT may not use (10 atoms): 16 s on 4 vCPUs (AMD EPYC).", "r²SCAN single point, 6 runs (10 atoms): from 7 s (128 k-points, light settings) to 21 s (128 k-points, spin-polarised, light settings) on 4 vCPUs (AMD EPYC), summing to 1.7 min.", "r²SCAN relaxation, 3 runs (10 atoms): from 9 s (128 k-points, 4 steps) to 12 s (324 k-points, 5 steps) on 16 vCPUs (AMD EPYC), summing to 32 s.", "r²SCAN relaxation, 2 runs (10 atoms, 50 k-points, spin-polarised, 4 steps): 21 to 24 s each on 4 vCPUs (AMD EPYC).", "r²SCAN single point with band energies (10 atoms, 144 k-points, bands at 111 k-points): 9 s on 16 vCPUs (AMD EPYC).", "Together these used 22 vCPU-minutes."]}}